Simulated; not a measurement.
{"formula": "Ni2Cu7", "space_group": "P-31m", "property": "relaxed structure and formation energy", "method": {"name": "r²SCAN", "program": "dft", "known_error": "On magnetic metals in our tests, it missed measured formation enthalpies by 0.08 eV per atom and volumes by 2% on average. Its competing phases and elements may have used any of our builds. Put on one zero, their energies agreed within 0.13 meV per atom in nine of ten, but about one magnetic run in fifty ended in another state."}, "notes": ["A learned potential took the relaxation's first steps, and DFT finished it. No distortion of lower symmetry was looked for, except any that an order of spins or orbitals brings, so the crystal may be unstable against one.", "The hull is built from a list of measured and predicted phases of these elements, in the same method. Most of those were relaxed by a learned potential and then loosely by DFT, which in a few left the potential's cell as it was.", "In our tests the cohesive energies of 22 transition metals missed by 0.4 eV per atom on average, and a compound carries its elements' errors in proportion.", "The states at the Fermi level are averaged over about 0.1 eV.", "A label such as Cu1 counts that element's sites, in the structure's order.", "The formation energy is relative to ferromagnetic fcc Ni and fcc Cu.", "Our list of phases has no other structure of this formula, so none was compared."], "caution": "Some of these results are doubtful; see the notes after them.", "values": {"formation_energy_eV_per_atom": 0.02, "energy_above_hull_meV_per_atom": 20, "cohesive_energy_eV_per_atom": 4.04, "band_gap_eV": 0.0, "states_at_fermi_level_per_eV_per_atom": 0.48, "unenhanced_sommerfeld_coefficient_mJ_per_K2_per_mol_of_atoms": 1.13, "density_g_per_cm3": 9.3, "volume_Å3_per_atom": 11.16, "magnetic_order": "ferromagnetic", "kind_of_order_is_decided_in_this_method": false, "net_moment_μB_per_formula_unit": 0.19, "dimensions_of_bonding": 3, "is_polar": false, "nearest_neighbours_Å": {"Cu–Cu": 2.5, "Ni–Cu": 2.5}, "neighbours": {"Ni": "9 Cu (6 at 2.50 and 3 at 2.51 Å) and 3 Ni at 2.51 Å [cuboctahedron]", "Cu1": "6 Cu at 2.50 Å and 6 Ni at 2.51 Å [cuboctahedron]", "Cu2": "2 Ni at 2.50 Å and 10 Cu (5 at 2.50, 2 at 2.51 and 3 at 2.53 Å) [cuboctahedron]"}, "lowest_mixture_of_other_formulas": [{"formula": "Cu", "share_of_atoms": 0.778}, {"formula": "Ni", "share_of_atoms": 0.222}], "energy_above_that_mixture_meV_per_atom": 20}, "structure": {"cell": {"a": 4.341, "c": 6.154}, "sites": [["Ni", "2c", "1/3", "2/3", 0], ["Cu", "1a", 0, 0, 0], ["Cu", "6k", 0.3343, 0, 0.3314]], "relaxed_in": "r²SCAN", "before_relaxation": {"source": "a calculated one from the Alexandria database", "space_group": "P-31m", "cell": {"a": 4.401, "c": 6.236}, "sites": [["Ni", "2c", "1/3", "2/3", 0], ["Cu", "1a", 0, 0, 0], ["Cu", "6k", 0.3346, 0, 0.3312]]}}, "notes_on_the_results": {"notes": ["The relaxed crystal is itself among the listed phases, one from Alexandria.", "The magnetic order is undecided, since the lowest states are too close to rank with confidence. DFT often gives a metal weak moments that the real one lacks, so this one's may not be real."]}, "run_times": {"relaxation_and_ground_state": ["The learned potential PET-OMat, first guess at the structure, which DFT may not use (9 atoms): 16 s on 4 vCPUs (Intel Xeon).", "r²SCAN single point, 14 runs: from 7 s (9 atoms, 384 k-points, light settings) to 8.2 min (18 atoms, 192 k-points, spin-polarised, light settings) on 4 vCPUs, summing to 21 min.", "r²SCAN relaxation, 2 runs (9 atoms, 384 k-points, spin-polarised, 6 steps): 48 to 55 s each on 4 vCPUs (Intel Xeon).", "r²SCAN single point with band energies (9 atoms, 1,152 k-points, bands at 275 k-points, spin-polarised): 85 s on 4 vCPUs (Intel Xeon 6975P-C).", "Together these used 98 vCPU-minutes."]}}